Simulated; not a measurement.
{"formula": "VGaSn", "space_group": "Pnma", "property": "Bader charges", "method": {"name": "r²SCAN, with Bader's analysis of the density", "program": "our DFT code", "known_error": "In our tests on over 100 crystals, our DFT code's and VASP's mean charges of an element differed by 0.01 e in the median, and by about 0.3 e at most, in perchlorates, where our DFT code's match a calculation with all the electrons."}, "notes": ["A Bader charge is not an oxidation state: in a salt it's usually smaller, and in an alloy it also counts how the atoms share the space.", "Our own script averages the atoms' charges, and gives any maximum of the density on a bond between two like atoms of a non-metal or metalloid to those atoms.", "Electrons between the atoms, as in an electride, count as an atom's unless the density has a maximum there.", "The values leave out spin–orbit coupling.", "The remaining notes are on the crystal's structure and ground state.", "r²SCAN puts grey tin, the reference for Sn, about 0.1 eV per atom too far below white tin, the metal (against the real difference in Mehl et al., arXiv:2010.07168). So a metal's formation energy can be about 0.1 eV too high for each Sn atom, as our fit to measured intermetallics also finds, with a wide scatter. That changes its energy above the hull only where elemental Sn is a competing phase.", "r²SCAN's large moments on V made several metals' volumes over 5% too large in our tests."], "caution": "The crystal's structure or ground state is in some doubt; see the notes after the results.", "values": {"mean_charges_e": {"V": 0.66, "Ga": -0.36, "Sn": -0.3}, "mean_basin_volumes_Å3": {"V": 12.6, "Ga": 18.0, "Sn": 26.5}}, "structure": {"cell": {"a": 10.54, "b": 4.1, "c": 5.284}, "sites": [["V", "4c", 0.053, 0.25, 0.111], ["Ga", "4c", 0.0396, 0.25, 0.6191], ["Sn", "4c", 0.2829, 0.25, 0.3868]], "relaxed_in": "r²SCAN", "starting_structure": "a calculated one from the Alexandria database"}, "ground_state": {"method": "r²SCAN", "program": "our DFT code", "energy_above_hull_meV_per_atom": 84, "magnetic_order": "antiferromagnetic"}, "notes_on_the_results": {"notes": ["The remaining notes are on the crystal's structure and ground state.", "Only some starts reach its moments, and DFT often gives such a metal moments that the real one lacks, so this one's may not be real."]}, "run_times": {"this_property": ["Our DFT code, r²SCAN single point with Bader charges (24 atoms, 192 k-points, spin-polarised): 92 s on 16 vCPUs (Intel Xeon)."]}}